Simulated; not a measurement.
{"material": "amorphous Si₃₉Ge₂₆Te₃₅", "family": "infrared chalcogenide glasses", "design": {"base": "Te", "second": "Ge", "second_percent": 26, "third": "Si", "third_percent": 39, "fourth": null, "fourth_percent": 0}, "nominal_atomic_percent": {"Ge": 26.0, "Si": 39.0, "Te": 35.0}, "method": "One cell of this glass, which learned potentials quenched from the melt and DFT then relaxed. One cell's values scatter about the glass's. The melts were cooled under a load, which was chosen to bring six trial glasses near their measured densities. So fast a quench leaves more disorder than a real glass has, and the composition may really crystallise or unmix. VASP then calculated the cells in r²SCAN+rVV10 at one k-point, without spin. A cell counts as relaxed if no force is over 0.15 eV/Å. A learned potential proposes how the ions follow a strain or a field, and directions in which it slides are pinned. That can leave one cell's modulus a fifth too high. The moduli are Voigt's averages, an upper bound. Neighbours are counted within 0.4 Å of the sum of their covalent radii but not across four-membered rings, and their means are over the atoms. The mean bond length averages each kind of bond's median. The formation energy is from the elements' crystals and molecules, whose runs had their own cutoff and k-meshes, with no correction. The electrons' responses are plain r²SCAN's. The spectrum is of independent electrons on a finer mesh, with the empty bands raised by HSE06's shift. Tauc's line is fitted where α is 100,000 to 400,000 per cm. The index is at 1550 nm, from that spectrum alone. The index leaves out the defects' absorption, below the Tauc gap or under 0.25 eV in r²SCAN. A nearly gapless cell's index can be a fifth from the others'.", "check_against_measurements": {"summary": "Against measurements on chalcogenide films and glasses, this method's mean error, and its root-mean-square error in a change, were: density 3% low and 4% (32 cases, and 1 with no value); Young's modulus 14% low and 20% (32 cases); index 7% high and 11% (18 cases); dielectric constant κ 4% high and 24% (8 cases, and 2 with no value); Tauc gap 22% low and 29% (27 cases). Over amorphous materials of all sorts, they were 1% high and 2% for 50 bond lengths, and 1% high and 13% for 53 coordination numbers. Between like materials the Tauc gap did no better than predicting no change. There were too few cases to judge dielectric constant κ. No formation energy or thermal conductivity was compared.", "properties": {"density": {"bar": "met", "least_change_taken_as_resolved": "10%"}, "Young's modulus": {"bar": "missed, with an error in a change of 20%, against a bar of 13% and 44% for predicting no change", "least_change_taken_as_resolved": "22%"}, "refractive index": {"bar": "missed, with an error in a change of 11%, against a bar of 3.5% and 22% for predicting no change", "least_change_taken_as_resolved": "13%"}, "mean bond length": {"bar": "missed, with an error in a change of 2.7% among films, against a bar of 2% and 22% for predicting no change", "least_change_taken_as_resolved": "4%"}, "mean coordination number": {"bar": "missed, with an error in a change of 13% (15% among films), against a bar of 10% and 69% for predicting no change", "least_change_taken_as_resolved": "17%"}}, "failed": {"Tauc gap, between like materials": "an error in a change of 29%, against a bar of 9% and 24% for predicting no change"}}, "doubts": ["Its gap in r²SCAN is under 0.25 eV on the spectrum's finer mesh, and defect levels often inflate such a cell's ε∞, which here is 13.5."], "atoms_in_the_cell": {"Ge": 26, "Si": 39, "Te": 35}, "density_g_per_cm3": 4.459, "youngs_modulus_gpa": 45.474, "mean_coordination": 3.32, "mean_bond_length_angstrom": 2.503, "formation_energy_ev_per_atom": 0.102, "static_dielectric_constant": 17.702, "refractive_index": 4.067, "tauc_gap_ev": 0.772, "bulk_modulus_gpa": 29.744, "shear_modulus_gpa": 18.26, "electronic_dielectric_constant": 13.466, "hse06_gap_between_levels_at_gamma_ev": 0.567, "failures": [], "structure_from_the_learned_potential": {"cubic_cell_side_angstrom": 14.106, "positions_angstrom": {"Ge": [[13.134, 6.623, 12.041], [2.717, 9.3, 5.695], [1.172, 7.559, 1.872], [4.466, 2.878, 2.809], [9.839, 8.364, 10.625], [6.696, 13.965, 9.992], [9.487, 0.497, 12.66], [13.364, 6.588, 8.316], [2.208, 8.002, 9.639], [11.135, 11.178, 13.471], [3.776, 6.735, 13.077], [5.964, 10.742, 0.885], [11.473, 11.129, 1.843], [12.0, 1.978, 0.992], [13.142, 0.873, 2.957], [9.019, 0.71, 10.273], [7.972, 12.092, 1.002], [12.967, 7.836, 1.065], [7.286, 8.521, 7.953], [1.084, 10.723, 6.933], [12.997, 4.121, 0.463], [5.2, 3.213, 12.608], [5.795, 3.653, 4.927], [8.796, 1.382, 6.645], [12.662, 5.807, 6.053], [1.019, 5.656, 5.666]], "Si": [[5.104, 2.433, 6.975], [9.783, 2.033, 1.818], [0.93, 1.839, 4.3], [4.589, 8.153, 2.232], [8.143, 3.408, 5.289], [9.533, 12.084, 2.792], [1.151, 4.127, 3.83], [5.614, 7.234, 0.355], [1.921, 4.285, 11.118], [3.721, 8.464, 7.787], [2.265, 5.755, 0.592], [7.311, 3.732, 13.553], [0.251, 13.873, 7.735], [4.434, 6.237, 7.548], [13.082, 14.036, 9.799], [5.383, 6.019, 5.414], [3.819, 6.597, 3.761], [2.437, 5.04, 7.515], [11.77, 8.967, 2.813], [5.492, 5.409, 9.499], [5.96, 9.765, 3.125], [4.125, 5.05, 11.453], [1.747, 7.526, 4.336], [7.948, 9.021, 4.188], [6.891, 0.073, 1.236], [8.97, 12.254, 12.949], [11.831, 0.833, 13.024], [2.784, 2.7, 7.552], [1.265, 5.763, 9.403], [12.848, 12.866, 13.288], [4.172, 2.114, 0.426], [0.708, 1.837, 6.678], [7.314, 7.346, 5.801], [6.166, 3.234, 8.95], [9.538, 0.228, 3.273], [3.016, 4.751, 2.579], [5.298, 1.807, 10.633], [8.175, 1.708, 0.183], [1.026, 4.238, 13.372]], "Te": [[6.662, 5.192, 1.432], [3.181, 0.8, 3.931], [2.737, 8.901, 12.042], [14.048, 9.242, 8.919], [1.652, 1.908, 0.124], [13.77, 12.598, 1.668], [7.117, 11.608, 11.262], [4.639, 13.757, 0.221], [11.268, 6.02, 13.943], [13.129, 5.077, 2.884], [7.33, 7.073, 10.141], [13.222, 12.219, 6.128], [12.951, 3.324, 7.54], [9.597, 4.013, 3.328], [12.997, 9.287, 12.857], [2.421, 12.63, 8.208], [9.718, 9.399, 8.173], [6.252, 0.102, 7.255], [11.402, 6.193, 10.035], [8.786, 2.968, 8.896], [8.964, 5.571, 6.508], [4.463, 11.054, 4.723], [12.893, 8.781, 4.984], [2.72, 9.633, 1.318], [12.732, 2.146, 11.026], [9.044, 11.115, 5.099], [7.02, 0.443, 3.776], [10.739, 13.169, 9.158], [11.333, 0.702, 4.975], [9.09, 4.535, 12.09], [2.664, 1.903, 10.06], [5.39, 10.242, 8.431], [0.351, 12.551, 11.381], [7.234, 8.875, 13.58], [9.466, 7.987, 2.439]]}}, "structure_relaxed_by_dft": {"cubic_cell_side_angstrom": 14.051, "positions_angstrom": {"Ge": [[12.992, 6.612, 11.962], [2.76, 9.284, 5.62], [1.198, 7.539, 1.865], [4.478, 2.842, 2.756], [9.648, 8.358, 10.586], [6.388, 13.453, 9.827], [9.472, 0.453, 12.55], [13.245, 6.615, 8.277], [2.133, 8.033, 9.635], [11.26, 11.136, 13.473], [3.815, 6.724, 13.018], [6.02, 10.61, 0.754], [11.511, 11.179, 1.881], [11.905, 2.03, 0.966], [13.052, 0.983, 2.956], [8.726, 0.429, 10.219], [8.015, 11.988, 0.981], [12.956, 7.873, 1.078], [7.193, 8.533, 7.995], [1.097, 10.723, 6.837], [12.934, 4.158, 0.465], [5.161, 3.163, 12.478], [5.718, 3.646, 4.911], [8.681, 1.363, 6.612], [12.545, 5.789, 6.009], [0.978, 5.665, 5.644]], "Si": [[5.041, 2.413, 6.923], [9.68, 2.063, 1.788], [0.937, 1.857, 4.273], [4.67, 8.122, 2.251], [8.068, 3.416, 5.313], [9.522, 12.079, 2.808], [1.174, 4.135, 3.808], [5.661, 7.164, 0.38], [1.888, 4.296, 11.074], [3.651, 8.447, 7.764], [2.271, 5.748, 0.578], [7.272, 3.707, 13.431], [0.23, 13.877, 7.704], [4.386, 6.228, 7.516], [12.996, 14.013, 9.754], [5.363, 6.006, 5.397], [3.825, 6.577, 3.74], [2.387, 5.041, 7.499], [11.826, 9.03, 2.87], [5.469, 5.364, 9.431], [6.052, 9.759, 3.081], [4.098, 5.039, 11.38], [1.745, 7.517, 4.295], [7.955, 9.021, 4.248], [6.894, 0.024, 1.127], [9.107, 12.136, 12.929], [11.796, 0.88, 12.937], [2.738, 2.706, 7.527], [1.212, 5.777, 9.38], [12.895, 12.892, 13.257], [4.185, 2.048, 0.381], [0.674, 1.876, 6.636], [7.267, 7.351, 5.838], [6.087, 3.158, 8.932], [9.453, 0.272, 3.267], [3.049, 4.726, 2.54], [5.22, 1.663, 10.565], [8.143, 1.686, 0.099], [1.036, 4.213, 13.333]], "Te": [[6.57, 5.046, 1.435], [3.118, 0.725, 3.83], [2.757, 8.911, 12.04], [13.918, 9.262, 8.854], [1.651, 1.862, 0.118], [13.796, 12.663, 1.719], [7.425, 11.266, 11.334], [4.633, 13.619, 0.146], [11.203, 6.07, 13.952], [13.052, 5.043, 2.907], [7.081, 7.179, 10.301], [13.167, 12.221, 6.068], [12.824, 3.335, 7.476], [9.535, 4.033, 3.341], [13.089, 9.287, 12.79], [2.427, 12.673, 8.099], [9.674, 9.309, 8.09], [6.183, 0.152, 6.965], [11.256, 6.187, 9.969], [8.682, 2.806, 8.934], [8.854, 5.526, 6.618], [4.604, 11.011, 4.748], [13.016, 8.789, 5.007], [2.743, 9.612, 1.37], [12.675, 2.2, 10.953], [9.1, 11.119, 5.136], [6.895, 0.368, 3.664], [10.702, 13.054, 9.124], [11.25, 0.817, 4.958], [9.071, 4.616, 12.027], [2.58, 1.917, 10.044], [5.276, 10.231, 8.519], [0.425, 12.578, 11.322], [7.477, 8.632, 13.663], [9.591, 7.886, 2.666]]}}, "run_times": ["melt and quench on a learned NEP in LAMMPS, and an anneal on PET-MAD-S 1.6, 6 runs (100 atoms): 785 to 967 s each on 4 vCPUs (AMD EPYC, Intel Xeon).", "r²SCAN+rVV10 relaxation in VASP, 6 runs (100 atoms): 407 to 689 s each on 16 vCPUs (AMD EPYC, Intel Xeon).", "r²SCAN response to a field in VASP, 4 runs (100 atoms): 1,104 to 3,475 s each on 16 vCPUs (AMD EPYC, Intel Xeon).", "r²SCAN+rVV10 force constants in VASP, 4 runs (100 atoms): 455 to 588 s each on 16 vCPUs (AMD EPYC, Intel Xeon).", "r²SCAN+rVV10 elastic constants in VASP, 6 runs (100 atoms): 627 to 1,068 s each on 16 vCPUs (AMD EPYC, Intel Xeon).", "HSE06 levels in VASP, 4 runs (100 atoms): 101 to 179 s each on 16 vCPUs (AMD EPYC, Intel Xeon).", "r²SCAN optical spectrum in VASP, 4 runs (100 atoms): 308 to 549 s each on 16 vCPUs (AMD EPYC, Intel Xeon)."]}